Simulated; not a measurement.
{"formula": "Al2BiP", "space_group": "I-42d", "property": "Raman spectrum", "method": {"name": "harmonic modes at Γ, from force constants by displacements in r²SCAN+rVV10, and Born charges and Raman tensors by perturbation theory in r²SCAN, with Placzek's formula for a powder's areas at 532 nm and 300 K, off resonance", "program": "The DFT code, with our own scripts for the modes, their symmetries and their areas", "known_error": "In our tests on 40 insulators, half of 110 measured Raman lines were met within 1.4%, and nine in ten within 7%; the line of largest area was the one that is measured strongest in 8 of 10 crystals (whose spectra we took from memory), and no efficiency was set against a measured one."}, "notes": ["Strongest means of largest area. Widths aren't calculated, and a narrow line may stand taller.", "Only a few kinds of bond are examined in naming a mode's motion, so it may also stretch others.", "The vibrations are calculated without spin–orbit coupling, which can shift them with such heavy atoms.", "Stability away from Γ wasn't calculated.", "The remaining notes are on the crystal's structure and ground state.", "Without spin–orbit coupling, the gap in r²SCAN+rVV10 of a compound of Pb, Bi or Po can be far wider than the real one, as it is in PbTe and Bi₂Te₃.", "With spin–orbit coupling a gap in r²SCAN+rVV10 is usually too narrow, so it needn't be nearer the real one than the gap without."], "caution": "Some of these results are doubtful; see the notes after them.", "structure": {"cell": {"a": 5.901, "c": 11.65}, "sites": [["Al", "8d", 0.297, 0.25, 0.125], ["Bi", "4a", 0, 0, 0], ["P", "4b", 0, 0, 0.5]], "relaxed_in": "r²SCAN+rVV10", "starting_structure": "a calculated one from the Alexandria database"}, "values": {"lines_allowed_by_symmetry": 13, "strongest_line_cm-1": 308, "strongest_line_percent_of_area": 60, "strongest_line_efficiency_1e-9_per_cm_per_sr": 9800, "total_efficiency_1e-9_per_cm_per_sr": 16000, "lines": [{"frequency_cm-1": 64, "symmetry": "E", "area_percent_of_strongest": 4, "kinetic_energy_and_motion": "Bi 85%"}, {"frequency_cm-1": 83, "symmetry": "B1", "area_percent_of_strongest": 5, "kinetic_energy_and_motion": "Bi 92%"}, {"frequency_cm-1": 120, "symmetry": "B2", "area_percent_of_strongest": "<1", "kinetic_energy_and_motion": "P 40%, Al 39%, Bi 21%"}, {"frequency_cm-1": 133, "symmetry": "E", "area_percent_of_strongest": 8, "kinetic_energy_and_motion": "Al 46%, P 41%"}, {"frequency_cm-1": 211, "symmetry": "E", "area_percent_of_strongest": "<1", "kinetic_energy_and_motion": "P 44%, Al 40%, Bi 16%"}, {"frequency_cm-1": 250, "symmetry": "B1", "area_percent_of_strongest": "<1", "kinetic_energy_and_motion": "Al 56%, P 37%"}, {"frequency_cm-1": 272, "symmetry": "E", "area_percent_of_strongest": 17, "kinetic_energy_and_motion": "Al 86%"}, {"frequency_cm-1": 294, "symmetry": "B2", "area_percent_of_strongest": 11, "kinetic_energy_and_motion": "Al 92%"}, {"frequency_cm-1": 308, "symmetry": "A1", "area_percent_of_strongest": 100, "kinetic_energy_and_motion": "Al 100%"}, {"frequency_cm-1": 364, "symmetry": "E", "area_percent_of_strongest": 13, "kinetic_energy_and_motion": "P 51%, Al 47%; stretches Al–P"}, {"frequency_cm-1": 368, "symmetry": "B1", "area_percent_of_strongest": 6, "kinetic_energy_and_motion": "P 62%, Al 38%; stretches Al–P"}, {"frequency_cm-1": 413, "symmetry": "E", "area_percent_of_strongest": "<1", "kinetic_energy_and_motion": "P 51%, Al 49%; stretches Al–P"}, {"frequency_cm-1": 420, "symmetry": "B2", "area_percent_of_strongest": "<1", "kinetic_energy_and_motion": "Al 51%, P 49%; stretches Al–P"}], "optical_modes_by_where_symmetry_allows_them": {"Raman": "A1 + 3B1", "Raman and infrared": "3B2 + 6E", "neither Raman nor infrared": "2A2"}, "mean_electronic_permittivity": 10.62}, "ground_state": {"method": "r²SCAN+rVV10", "program": "dft", "energy_above_hull_meV_per_atom": 66, "magnetic_order": "none"}, "notes_on_the_results": {"notes": ["In the vibration at 308 cm⁻¹, with the largest move of an atom taken as 0.1 Å, the first-order changes of length include +0.05 Å for Al–P (2.39 Å long) and −0.06 Å for Al–Bi (2.71 Å long).", "With a least direct gap of only 1.15 eV in r²SCAN+rVV10, the Raman strengths are rough, and in our test a gap of 1.2 eV gave ZnO the wrong strongest line. They grow fast as a gap narrows, so any error in the gap shows in them, and a laser of 2.33 eV that is near the real gap, or above it, gives other strengths, by resonance.", "Polar modes are given at their transverse frequencies, with only the Raman area that is scattered within about 15 cm⁻¹ of those. Their longitudinal and oblique waves scatter at other frequencies, up to 445 cm⁻¹, and are left out of the lines, the total and the shares."]}, "run_times": {"this_property": ["r²SCAN+rVV10 finite-difference Γ-point phonons with their ground state (8 atoms, 147 k-points): 33 s on 16 vCPUs (Intel Xeon).", "r²SCAN DFPT permittivity and Born charges with their ground state (8 atoms, 147 k-points, 9×9×9 k-mesh for the density and further k-points of its own for the field's response): 3.2 min on 4 vCPUs (Intel Xeon Platinum 8259CL).", "r²SCAN DFPT Raman tensors and χ⁽²⁾ with their ground state (8 atoms, 4×4×4 k-mesh, 10×10×10 k-mesh for the density and further k-points of its own for the field's response): 5.1 min on 16 vCPUs (Intel Xeon).", "Together these used 1.7 vCPU-hours."]}}